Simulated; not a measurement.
{"formula": "Tb2Au2In", "space_group": "P4/mbm", "property": "plasma frequency and Fermi velocity", "method": {"name": "r²SCAN", "program": "Our DFT code and BoltzTraP2 26.3.1", "known_error": "In our tests on 28 metals, its plasma frequencies missed the measured ones by 13% in the median and were mostly too high, most of all in the magnets Fe and FeSn, at 1.7 and 2.6 times the measured."}, "notes": ["BoltzTraP2 interpolated the bands from 588 irreducible k-points. The sums over the Fermi surface are at 300 K, without spin–orbit coupling. The plasma frequency is Drude's, unscreened. All electrons are taken to have one mean free path λ, which isn't calculated. Correlations that make electrons heavier are left out.", "The remaining notes are on the crystal's structure and ground state.", "Tb is calculated as trivalent, with its 4f electrons held in the core, so their moment and levels are left out. Its PAW file is pslibrary's, regenerated with an added f projector that was set by agreement with VASP.", "The ground state's values with spin–orbit coupling are our DFT code's without it, plus the changes that VASP finds in r²SCAN, since our DFT code can't add it with our PAW files that hold 4f electrons in the core."], "values": {"plasma_frequency_eV": 3.79, "rms_fermi_velocity_1e5_m_per_s": 4.42, "resistivity_times_mean_free_path_1e-16_ohm_m2": 17.4, "lowest_plasma_frequency_eV": 2.87, "highest_plasma_frequency_eV": 5.16, "resistivity_times_mean_free_path_along_best_axis_1e-16_ohm_m2": 10.1, "resistivity_times_mean_free_path_along_worst_axis_1e-16_ohm_m2": 27.1}, "structure": {"cell": {"a": 7.932, "c": 3.724}, "sites": [["Tb", "4g", 0.17, 0.67, 0], ["Au", "4h", 0.3718, 0.8718, 0.5], ["In", "2b", 0, 0, 0.5]], "relaxed_in": "r²SCAN", "starting_structure": "a calculated one from the Materials Project"}, "ground_state": {"method": "r²SCAN", "program": "our DFT code", "energy_above_hull_meV_per_atom": 0, "magnetic_order_without_4f_moments": "none"}, "notes_on_the_results": {"notes": ["The plasma frequency is 2.87 eV in the ab plane and 5.16 along c, with a root mean square of 3.79. On their own k-mesh, these sums have 0.66 states per eV and atom at the Fermi level.", "The resistivity times λ is 27.1 × 10⁻¹⁶ Ω m² in the ab plane and 10.1 along c, with a harmonic mean of 17.4."]}, "run_times": {"this_property": ["Our DFT code, r²SCAN single point with band energies (10 atoms, 192 k-points, bands at 48 k-points): 19 s on 4 vCPUs (AMD EPYC).", "Our DFT code, r²SCAN single point with band energies, 6 runs (10 atoms, 192 k-points): from 12 s (bands at 100 k-points) to 23 s (bands at 588 k-points) on 16 vCPUs (AMD EPYC), summing to 94 s.", "BoltzTraP2, band interpolation and Boltzmann transport, 4 runs (10 atoms, 8 bands): from 3 s (48 irreducible k-points) to 9 s (588 irreducible k-points) on 4 vCPUs (AMD EPYC), summing to 25 s.", "Together these used 28 vCPU-minutes."]}}